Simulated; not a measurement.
{"formula": "CaFe3N3", "space_group": "P2_1/m", "property": "electric field gradients and quadrupole couplings", "method": {"name": "r²SCAN", "program": "dft", "known_error": "In our tests on 74 crystals, none a known magnet or with a U, 83 quadrupole couplings lay typically 10% from the measured ones, but small ones can be far off, and in four salts with nearly degenerate d orbitals Fe's Mössbauer splittings were mostly 1.6 to 3 times too large."}, "notes": ["The gradients are for atoms at rest. Vzz is the tensor's principal value of largest size. A coupling is the size of eQVzz/h, for the isotope's tabulated quadrupole moment Q (Stone, IAEA, INDC(NDS)-0833, 2021). A site's number counts its element's sites in the structure's order.", "The gradients are those of the magnetic state, whose order, uneven filling of the orbitals or slight distortion can give a site a gradient or an asymmetry that the structure's symmetry forbids. Where it makes a site's atoms differ, the largest is given. An NQR line leaves out the hyperfine field of that order, which would split it.", "The remaining notes are on the crystal's structure and ground state.", "r²SCAN can choose the wrong magnetic order, or give one to a crystal that really has none."], "caution": "Some of these results are doubtful; see the notes after them.", "structure": {"cell": {"a": 7.7, "b": 3.057, "c": 7.762, "beta": 116.61}, "sites": [["Ca", "2e", 0.1634, 0.25, 0.244], ["Fe", "2e", 0.1276, 0.25, 0.6421], ["Fe", "2e", 0.575, 0.25, 0.2892], ["Fe", "2e", 0.7012, 0.25, 0.0325], ["N", "2e", 0.1307, 0.25, 0.8948], ["N", "2e", 0.5824, 0.25, 0.7557], ["N", "2e", 0.8326, 0.25, 0.4967]], "relaxed_in": "r²SCAN", "starting_structure": "a guess, made by putting other elements into another crystal's structure, and relaxing or resizing it with learned potentials"}, "values": {"sites": {"Ca": {"Vzz_1e21_V_per_m2": -1.6, "asymmetry": 0.24, "isotope": "43Ca", "quadrupole_coupling_size_MHz": 1.58, "highest_NQR_line_MHz": 0.337}, "Fe1": {"Vzz_1e21_V_per_m2": 3.48, "asymmetry": 0.9}, "Fe2": {"Vzz_1e21_V_per_m2": 6.25, "asymmetry": 0.26}, "Fe3": {"Vzz_1e21_V_per_m2": 3.17, "asymmetry": 0.84}, "N1": {"Vzz_1e21_V_per_m2": -1.17, "asymmetry": 0.64, "Vzz_axis": "at 57° to its shortest bond (to Fe)", "isotope": "14N", "quadrupole_coupling_size_MHz": 0.578, "highest_NQR_line_MHz": 0.526}, "N2": {"Vzz_1e21_V_per_m2": 1.23, "asymmetry": 0.83, "Vzz_axis": "at 79° to its shortest bond (to Fe)", "isotope": "14N", "quadrupole_coupling_size_MHz": 0.607, "highest_NQR_line_MHz": 0.582}, "N3": {"Vzz_1e21_V_per_m2": -1.09, "asymmetry": 0.66, "Vzz_axis": "at 72° to its shortest bond (to Fe)", "isotope": "14N", "quadrupole_coupling_size_MHz": 0.537, "highest_NQR_line_MHz": 0.492}}}, "ground_state": {"method": "r²SCAN", "program": "dft", "energy_above_hull_meV_per_atom": 0, "magnetic_order": "antiferromagnetic"}, "notes_on_the_results": {"notes": ["By Löwdin's projections, N1's p orbital along the axis of Vzz holds 1.48 electrons, and the two across it 1.44 each on average; N2's p orbital along the axis of Vzz holds 1.44 electrons, and the two across it 1.46 each on average; N3's p orbital along the axis of Vzz holds 1.49 electrons, and the two across it 1.45 each on average. These counts move charge from anions to cations, so they compare only between sites with like neighbours, and to about 0.03 electron. In our tests an imbalance of under 0.2 electron followed the gradient poorly.", "Where the asymmetry is near 1, Vzz's sign and axis say little.", "The remaining notes are on the crystal's structure and ground state.", "In its magnetic order, a distortion strains the crystal by up to 0.5% and shifts atoms by up to 0.04 Å, which is averaged out in the structure that is given.", "Calculated moments can open a gap as narrow as this crystal's in one that is really a metal, as r²SCAN's do in TaSe₂, though a real gap may also be wider."]}, "run_times": {"this_property": ["r²SCAN single point with electric field gradients (28 atoms, 144 k-points, spin-polarised): 2.0 min on 16 vCPUs (AMD EPYC).", "r²SCAN single point (28 atoms, 144 k-points, spin-polarised): 2.5 min on 16 vCPUs (AMD EPYC).", "Together these used 73 vCPU-minutes."]}}